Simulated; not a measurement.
{"formula": "La2Zr2O7", "space_group": "Cmc2_1", "property": "vacancy", "of": {"defect": "Zr vacancy", "charge": 0}, "method": {"name": "r²SCAN supercell, relaxed in a fixed cell", "program": "dft", "known_error": "In 25 pure metals the vacancy's energy was 0.3 eV from the measured one on average and up to 1.1 eV off, and five vacancies other than O's in compounds with a gap were 0.2 to 1.1 eV too low; no alloy or metallic compound was checked, and of magnetic compounds only two oxides, whose O vacancies were 0.3 and 0.9 eV too high."}, "notes": ["Those differ slightly, which adds to the error of any difference between the runs, and can by itself fail a check.", "Only the neutral defect was calculated, though in a crystal with a gap a charged one may cost less.", "An element's sites are numbered in the order in which the structure lists them.", "The remaining notes are on the crystal's structure and ground state.", "The gap in r²SCAN is typically 20 to 30% too narrow, by our tests."], "values": {"formation_energy_with_its_atom_put_in_its_element_eV": null, "element_as": null, "change_of_net_moment_muB": null}, "structure": {"cell": {"a": 4.087, "b": 27.558, "c": 5.79}, "sites": [["La", "4a", 0, 0.0566, 0], ["La", "4a", 0, 0.2161, 0.4416], ["Zr", "4a", 0, 0.3423, 0.4534], ["Zr", "4a", 0, 0.4461, 0.9679], ["O", "4a", 0, 0.0415, 0.4389], ["O", "4a", 0, 0.1483, 0.9399], ["O", "4a", 0, 0.2849, 0.6849], ["O", "4a", 0, 0.2898, 0.195], ["O", "4a", 0, 0.3901, 0.7405], ["O", "4a", 0, 0.4114, 0.2746], ["O", "4a", 0, 0.4861, 0.6374]], "relaxed_in": "r²SCAN", "starting_structure": "a guess, made by putting other elements into another crystal's structure, and relaxing or resizing it with learned potentials"}, "ground_state": {"method": "r²SCAN", "program": "dft", "energy_above_hull_meV_per_atom": 70, "magnetic_order": "none"}, "notes_on_the_results": {"notes": ["Its energy isn't settled. Of the 44 atoms over 5.2 Å away, it moves 9 by more than the 0.5 Å that is allowed. The largest such move is O's 0.82 Å, so the supercell may be too small for it, or the crystal unstable. The crystal itself has a lower form, into which the defect lets it relax. With the atom put back, the supercell of 88 atoms relaxes to 25 meV per atom under the crystal, or 2.22 eV in all. There O has moved furthest, by 0.67 Å, and to within 0.1 Å the space group is P2_1. In a supercell of 88 atoms that repeats every 10.0 Å, the calculation gave 13.97 eV for the vacancy on Zr2, against ω-Zr (space group P6/mmm, lower in r²SCAN than its usual form). The vacancy is set against the supercell relaxed without it, which lies 2.22 eV under the undistorted crystal. A lone vacancy's energy in this crystal may be very different, so nothing here counts as a value. A learned potential (PET-OMat) finds the crystal itself ready to distort, as DFT does, so DFT started from the undistorted crystal. There was no general search for other minima, and one may be lower. Six further starting structures for DFT, on one of the sites, had a new bond or two between the vacancy's anions. Those gave no clearly lower form.", "The remaining notes are on the crystal's structure and ground state.", "The crystal lies 70 meV per atom above another structure of this formula, a measured one (COD 2002248) in space group Fd-3m."]}, "run_times": {"this_property": ["The learned potential PET-OMat, relaxations of a supercell with a vacancy (87 atoms, 2 defect positions): 2.1 min on 16 vCPUs (Intel Xeon).", "r²SCAN relaxation in a fixed cell, 11 runs (9 k-points): from 2.1 min (88 atoms, 8 steps) to 4.4 min (87 atoms, 26 steps) on 16 vCPUs (AMD EPYC), summing to 34 min.", "r²SCAN single point, 19 runs: from 53 s (87 atoms, 15 k-points) to 2.2 min (87 atoms, 9 k-points, spin-polarised) on 16 vCPUs (AMD EPYC), summing to 25 min.", "r²SCAN single point, 2 runs (22 atoms): 24 s (36 k-points) and 31 s (60 k-points) on 4 vCPUs (AMD EPYC).", "r²SCAN single point (87 atoms, 9 k-points, spin-polarised): 5.7 min on 16 vCPUs (AMD EPYC).", "Together these used 18 vCPU-hours.", "Its runs, timed or not, include those on the perfect crystal, but not any shared ones behind its element's energy."]}}